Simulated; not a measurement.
{"molecule": "Co(OAc)2", "what": "The cross section and rate for the ionisation of bis(acetato)cobalt by electrons, with its polarisability, in the gas", "formula": "C4H6CoO4", "ligands": {"OAc": "acetato"}, "about": "Each species is calculated as one molecule in vacuum, in its lowest form found. Molecules are chosen to fill series, and some have never been made.", "series": ["The ions of M(OAc)2, in the gas", "The ions of CoX2, in the gas", "The ions of Co(OAc)ₙ, in the gas"], "method": {"structure": "The lowest form found of the neutral, a quartet, from starts that the learned potential OrbMol-v2 proposed. It was relaxed in ωB97X-D3(BJ), in PySCF.", "cross_section": "The binary-encounter-Bethe (BEB) model of Kim and Rudd (Phys. Rev. A 50, 3954), a formula with no fitted constant, on the binding and kinetic energies of Hartree–Fock orbitals from PySCF 2.15.1. Those are in def2-TZVP. The level with the largest share (56%) of the orbital that ωB97X-D3(BJ)'s ion lacks is moved to ωB97M-V's vertical ionisation energy, as is any that lies above that, and the others keep Hartree–Fock's energies, which are often too deep. The rates depend strongly on those levels, so they're rougher than the peak. It's the total over all the ions that a collision gives, but leaves out excitation followed by autoionisation. Orbitals of like energies are listed together. Atoms beyond Ne have that basis uncontracted, and SBKJC core potentials, after Huo and Kim (Chem. Phys. Lett. 319, 576). Ionisation from those cores is left out.", "on_G₀W₀'s_levels": "The same sum, on ωB97X-D3(BJ)'s orbitals in that basis, with their binding energies from PySCF's G₀W₀ (density-fitted, by analytic continuation), and with no level moved. Each estimates a band of the photoelectron spectrum, without spin–orbit coupling, though beyond about 20 eV a real band often breaks up into satellites. Levels that DFT puts deeper than 40 eV only keep DFT's energies, and are marked so. A level's make-up is Löwdin's, in the free atoms' orbitals. Each spin has levels of its own, which only roughly stand for the ion's multiplets.", "dipole_and_polarisability": "ωB97M-V without its VV10 term, in PySCF, with all electrons in x2c-TZVPPall and diffuse functions. The polarisability is the electronic part alone, from the dipole in small static fields."}, "checks_against_measurements": ["On 1 measured peak cross section of a transition metal's compound, BEB on Hartree–Fock's levels is off by 0.30 Å² (2.0%), but that is too few to judge. BEB on G₀W₀'s levels is off by 9.7%.", "The rates, and the cross sections away from the peak, aren't checked.", "On 23 measured first photoelectron bands of transition metals' compounds (mostly closed shells), G₀W₀ is off by a mean of 0.25 eV (2.6%) and at most 0.7 eV, which passes the limit of 5% that was set beforehand. Their deeper levels aren't checked.", "On 16 measured polarisabilities (of hydrides, halides, three metallocenes and OsO4), ωB97M-V is off by a mean of 0.31 Å³ (3.6%), which passes the limit of 6% that was set beforehand, as do its trends. It had no case like this one, so this counts as unchecked."], "doubts": ["Some of these results are doubtful; see the notes after them."], "vertical_ionisation_energy_eV": {"ωB97M-V": 9.73, "PBE0-D3(BJ)": 9.34, "r²SCAN-D4": 8.83, "B2GP-PLYP-D3(BJ)": 9.85}, "Hartree–Fock_orbitals_[binding_eV,kinetic_eV,electrons]": [[12.5, 80.6, 2], [12.6, 62.4, 4], [12.8, 76.1, 1], [13.0, 65.2, 3], [13.4, 89.9, 1], [13.8, 55.8, 1], [14.8, 154.9, 1, "moved to the ionisation energy"], [15.0, 38.6, 4], [15.5, 34.9, 4], [15.5, 189.9, 1], [16.9, 150.3, 1], [17.2, 65.0, 2], [17.5, 36.9, 2], [17.9, 63.1, 2], [18.3, 207.8, 1], [18.4, 47.6, 1], [18.4, 53.5, 3], [19.0, 64.3, 1], [19.7, 115.4, 1], [19.8, 222.5, 1], [20.7, 177.1, 2], [20.9, 59.5, 3], [20.9, 68.1, 1], [27.7, 38.8, 4], [35.9, 77.2, 4], [39.4, 66.9, 4], [77.2, 113.7, 3], [87.4, 116.3, 3], [121.2, 60.0, 1], [129.8, 60.8, 1], [308.0, 436.0, 8], [559.3, 794.4, 8]], "BEB_cross_section_Å²": {"10 eV": 0.00553, "12 eV": 0.0499, "15 eV": 0.701, "20 eV": 3.26, "30 eV": 8.26, "50 eV": 13.4, "70 eV": 15.2, "100 eV": 15.8, "200 eV": 13.8, "500 eV": 8.84, "1000 eV": 5.57}, "its_peak": {"eV": 98, "Å²": 15.8}, "BEB_rate_coefficient_for_Maxwellian_electrons_m³_per_s": {"kT = 2 eV": {"value": 1.1e-16, "with_the_methods'_highest_and_lowest_ionisation_energies": [1.1e-16, 1.3e-16]}, "kT = 3 eV": {"value": 1.3e-15, "with_the_methods'_highest_and_lowest_ionisation_energies": [1.3e-15, 1.4e-15]}, "kT = 5 eV": {"value": 1.2e-14, "with_the_methods'_highest_and_lowest_ionisation_energies": [1.2e-14, 1.2e-14]}, "kT = 10 eV": {"value": 7.9e-14, "with_the_methods'_highest_and_lowest_ionisation_energies": [7.9e-14, 8e-14]}}, "on_G₀W₀'s_levels": {"G₀W₀_levels_[binding_eV,kinetic_eV,electrons,make-up]": [[10.2, 184.3, 1, "80% Co 3d"], [10.5, 104.2, 2, "80% O 2p"], [10.5, 144.8, 1, "50% Co 3d, 39% O 2p"], [11.3, 75.2, 3, "91% O 2p"], [11.4, 64.7, 3, "97% O 2p"], [11.6, 83.2, 1, "65% O 2p"], [12.1, 127.3, 2, "44% Co 3d, 37% O 2p"], [12.7, 68.1, 1, "48% O 2p, 27% C 2p"], [13.1, 129.3, 1, "45% Co 3d, 26% C 2p"], [13.4, 193.8, 1, "84% Co 3d"], [13.5, 98.1, 2, "38% O 2p, 24% Co 3d"], [14.1, 37.6, 2, "43% C 2p, 28% O 2p"], [14.3, 190.7, 1, "83% Co 3d"], [14.5, 52.4, 2, "38% C 2p, 27% O 2p"], [14.6, 110.4, 1, "42% Co 3d, 32% C 2p"], [14.7, 36.8, 2, "47% C 2p, 30% H 1s"], [14.7, 90.3, 1, "38% C 2p, 31% Co 3d"], [16.2, 36.9, 2, "51% C 2p, 35% O 2p"], [16.3, 40.9, 2, "46% C 2p, 40% O 2p"], [16.4, 50.2, 2, "46% O 2p, 36% C 2p"], [16.6, 56.3, 3, "54% O 2p, 22% C 2p"], [16.8, 67.5, 1, "48% O 2p, 22% C 2p"], [16.9, 80.8, 2, "48% O 2p, 22% Co 3d"], [18.6, 57.8, 4, "36% O 2p"], [24.4, 39.6, 4, "48% C 2s, 24% H 1s"], [30.3, 78.6, 4, "68% O 2s, 28% C 2p"], [33.5, 67.3, 4, "54% O 2s, 26% C 2s"], [68.2, 113.6, 3, "100% Co 3p", "DFT's"], [72.6, 115.4, 3, "100% Co 3p", "DFT's"], [106.5, 59.8, 1, "99% Co 3s", "DFT's"], [110.6, 60.5, 1, "99% Co 3s", "DFT's"], [281.8, 435.5, 8, "99% C 1s", "DFT's"], [523.1, 793.8, 8, "100% O 1s", "DFT's"]], "BEB_cross_section_Å²": {"12 eV": 0.245, "15 eV": 1.46, "20 eV": 4.82, "30 eV": 10.4, "50 eV": 16.0, "70 eV": 17.9, "100 eV": 18.5, "200 eV": 16.1, "500 eV": 10.3, "1000 eV": 6.46}, "its_peak": {"eV": 95, "Å²": 18.5}, "BEB_rate_coefficient_for_Maxwellian_electrons_m³_per_s": {"kT = 2 eV": 2.2e-16, "kT = 3 eV": 2.2e-15, "kT = 5 eV": 1.7e-14, "kT = 10 eV": 1e-13}, "agreement": "Its first level, at 10.24 eV, is 5% above ωB97M-V's vertical ionisation energy. Its peak is 17% above that on Hartree–Fock's levels, and its rate at kT = 3 eV is 67% above theirs."}, "in_ωB97M-V": {"dipole_moment_D": 0.11, "mean_polarisability_Å³": 12.3}, "atoms_in_ωB97X-D3(BJ)_Å": "Co 0.000 0.000 0.000; O 1.723 0.506 -0.930; C 1.050 0.705 -1.994; C 1.723 1.116 -3.271; O -0.209 0.513 -1.947; H 2.643 1.674 -3.056; H 1.036 1.705 -3.892; H 1.991 0.202 -3.823; O -0.610 -1.565 1.130; C -1.065 -0.729 1.978; C -1.776 -1.191 3.215; O -0.923 0.512 1.726; H -1.650 -0.460 4.024; H -1.417 -2.183 3.516; H -2.850 -1.266 2.981", "notes_on_the_results": {"doubts": ["In ωB97M-V, Co(OAc)2⁺ at the neutral's structure slid away from the electronic state that it started in."]}, "run_times": ["ωB97X-D3(BJ) relaxations of a neutral species, with its vibrations, and its single points in four functionals and with spin–orbit coupling, and its ions at that structure, its Hartree–Fock orbitals and its dipole in small fields, in PySCF (15 atoms): 3,145 s on 8 vCPUs (AMD EPYC).", "ωB97X-D3(BJ) single points of a neutral and its cation, with the neutral's Hartree–Fock orbitals and G0W0 levels, in PySCF (15 atoms): 922 s on 8 vCPUs (AMD EPYC)."]}